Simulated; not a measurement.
{"formula": "PdCrTe3", "space_group": "R-3", "property": "magnetic ground state among collinear orders", "method": {"name": "r²SCAN", "program": "dft", "known_error": "On metals of V to Ni other than oxides and halides in our tests, it told rightly whether a magnet has a net moment or is an antiferromagnet in 82 of 96, made strong magnets' net moments 14% too large on average, and gave moments to 13 of 22 that have no magnetic order. Its competing phases and elements may have used any of our builds. Put on one zero, their energies agreed within 0.13 meV per atom in nine of ten, but about one magnetic run in fifty ended in another state."}, "notes": ["The moments are spins alone, and a site's is that within a sphere whose radius is about 0.4 of its atom's shortest bond.", "The values with spin–orbit coupling rest on a further run, with no atom moved and the spins started along c. All the others leave it out.", "Plain r²SCAN's moments in the antiferromagnetic metals that we tested were about right where the measured ones are large, but 1 to 2 μB too high where those are about 2 μB or less. Plain r²SCAN also gives moments, small or large, to many metals that have no magnetic order."], "caution": "Some of these results are doubtful; see the notes after them.", "values": {"magnetic_order": "antiferromagnetic", "kind_of_order_is_decided_in_this_method": true, "net_moment_μB_per_formula_unit": 0.0, "site_moments_μB": {"Cr": [3.19, -3.19], "Te": [0.11, -0.11]}, "with_spin_orbit": {"sizes_of_spin_moments_μB": {"Cr": 3.2}}, "without_it_on_the_same_k_points": {"sizes_of_spin_moments_μB": {"Cr": 3.2}}, "list_of_orders": [{"order": "the ground state's order (spins opposed in none of the Cr–Cr pairs at 4.10 Å and all at 5.39 Å)", "energy_meV_per_magnetic_atom": -12.5}, {"order": "parallel spins", "energy_meV_per_magnetic_atom": 0}, {"order": "spins opposed in 1/3 of the Cr–Cr pairs at 4.10 Å and all at 5.39 Å", "energy_meV_per_magnetic_atom": 8.7}, {"order": "spins opposed in 1/3 of the Cr–Cr pairs at 4.10 Å and none at 5.39 Å", "energy_meV_per_magnetic_atom": 37}, {"order": "spins opposed in all of the Cr–Cr pairs at 4.10 Å and none at 5.39 Å", "energy_meV_per_magnetic_atom": 78}]}, "structure": {"cell": {"a": 7.039, "c": 17.412}, "sites": [["Pd", "6c", 0, 0, 0.1562], ["Cr", "6c", 0, 0, 0.3436], ["Te", "18f", -0.0031, 0.3146, 0.252]], "relaxed_in": "r²SCAN", "starting_structure": "a calculated one from the Alexandria database"}, "ground_state": {"method": "r²SCAN", "program": "dft", "energy_above_hull_meV_per_atom": 91}, "notes_on_the_results": {"notes": ["By their coarse meshes of k-points, the list's energies can be several meV off.", "Spins are parallel out to 4.08 Å, and opposed in all of the Cr–Cr pairs at 5.45 Å and in none at 7.04 Å. The spins form alternating (001) layers, 5.8 Å apart.", "This is the lowest state found from 12 collinear starts. The list's distances and energies, per Cr, are from rougher runs with fewer k-points, on the structure relaxed from parallel spins. With the two compared states relaxed and with the full k-points, this state lies 13.8 meV per Cr below parallel spins. The list leaves out further states, from +46 up."]}}